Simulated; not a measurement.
{"formula": "SrFeP", "space_group": "P4/nmm", "property": "one free layer's structure and bands, and the energy to peel it off the crystal", "method": {"name": "r²SCAN+rVV10", "program": "dft", "known_error": "Layers with moments or a Hubbard U are all but untested against measurement, and in our tests of r²SCAN+rVV10 on others its exfoliation energies lay within the wide scatter of measurements for three crystals and 35% under the one measurement for a fourth, and of gapless layers only graphene has been compared, whose work function it put 0.3 eV too low."}, "notes": ["The layer's values leave out spin–orbit coupling.", "The free layer keeps the order of spins that it has within the crystal, and no other was tried.", "r²SCAN can give a metal moments that the real one lacks, so the layer's may be false, and so may the bands that it has with them.", "The crystal's spins or orbitals distort it. The bulk structure given here averages that out, but the layer keeps it, and its strain and contacts are counted from the distorted crystal.", "The layer was relaxed with about 14 Å of vacuum between its images, keeping its symmetry, and wasn't tested for distortions or unstable vibrations. Its cell is converged to about 0.3% by its stress, with any steps made between relaxations in fixed cells.", "The space group and the ground state are the bulk crystal's, as are the sizes of the errors in the later notes, though their warnings about the method hold for the layer too.", "The remaining notes are on the crystal's structure and ground state.", "r²SCAN puts the magnetic metals Cr, Fe and Co too low in energy beside many of their compounds, so one that has been made can seem unstable, most of all where that element is among its competing phases.", "In square sheets of Fe in tetrahedra, r²SCAN gives moments that are too large, and often a gap. Real crystals with such sheets are mostly metals, with smaller moments or, as in FeSe and LiFeAs, no magnetic order.", "r²SCAN+rVV10 can give a metal moments that are too large, or that the real one lacks, and can choose the wrong order."], "caution": "Some of these results are doubtful; see the notes after them.", "structure": {"free_layer": {"layer_group_in_its_standard_setting": "cmme", "cell": {"a": 5.336, "b": 5.495, "gamma": 90.0}, "columns": ["element", "x", "y", "height_Å", "moment_within_its_sphere_μB"], "atoms": [["Sr", 0.0, 0.75, -2.725, 0.0], ["Sr", 0.5, 0.25, -2.725, 0.0], ["Sr", 0.0, 0.25, 2.725, 0.0], ["Sr", 0.5, 0.75, 2.725, 0.0], ["Fe", 0.25, 0.0, 0.0, -2.37], ["Fe", 0.25, 0.5, 0.0, 2.37], ["Fe", 0.75, 0.0, 0.0, -2.37], ["Fe", 0.75, 0.5, 0.0, 2.37], ["P", 0.0, 0.25, -1.299, 0.0], ["P", 0.5, 0.75, -1.299, 0.0], ["P", 0.0, 0.75, 1.299, 0.0], ["P", 0.5, 0.25, 1.299, 0.0]], "relaxed_in": "r²SCAN+rVV10"}, "bulk_crystal": {"origin_choice": 2, "cell": {"a": 3.847, "c": 9.162}, "sites": [["Sr", "2c", 0.25, 0.25, 0.2996], ["Fe", "2a", 0.75, 0.25, 0], ["P", "2c", 0.25, 0.25, 0.8617]], "relaxed_in": "r²SCAN+rVV10", "starting_structure": "a calculated one from the Alexandria database"}}, "values": {"exfoliation_energy_meV_per_Å2": 63.0, "exfoliation_energy_meV_per_atom": 155, "layer_band_gap_eV": 0.0, "layer_states_at_fermi_level_per_eV_per_atom": 0.73, "layer_work_function_eV": 3.31, "layer_magnetic_order": "antiferromagnetic", "layer_thickness_between_outermost_nuclei_Å": 5.45, "layer_strain_when_freed_percent": {"least": -0.8, "greatest": -0.1}, "layer_spacing_in_the_crystal_Å": 9.16, "shortest_contact_between_layers_Å": 4.55}, "ground_state": {"method": "r²SCAN+rVV10", "program": "dft", "energy_above_hull_meV_per_atom": 136, "magnetic_order": "antiferromagnetic"}, "notes_on_the_results": {"notes": ["Those differ slightly, which adds to the error of any difference between the runs, and can by itself fail a check.", "The cell given is the layer's magnetic one, with 2 times the area of its chemical cell.", "The shortest contact between the crystal's layers is Sr–Sr, which may be partly a chemical bond, unlike those in the van der Waals crystals of our tests.", "The remaining notes are on the crystal's structure and ground state.", "In its magnetic order, a distortion strains the crystal by up to 1.2%, which is averaged out in the structure that is given."]}, "run_times": {"this_property": ["r²SCAN+rVV10 single point, 3 runs (12 atoms, 880 k-points, spin-polarised): 26 to 53 s each on 16 vCPUs (AMD EPYC), summing to 2.1 min.", "r²SCAN+rVV10 single point, 2 runs (12 atoms, 110 k-points, spin-polarised, cell with vacuum): 87 to 96 s each on 16 vCPUs (AMD EPYC).", "r²SCAN+rVV10 relaxation in a fixed cell, 4 runs (12 atoms, 110 k-points, spin-polarised, cell with vacuum): from 2.7 min (4 steps) to 4.0 min (5 steps) on 16 vCPUs (AMD EPYC), summing to 13 min.", "r²SCAN+rVV10 single point with band energies (12 atoms, 110 k-points, bands at 114 k-points, spin-polarised, cell with vacuum): 2.2 min on 16 vCPUs (AMD EPYC).", "Together these used 5.4 vCPU-hours."]}}